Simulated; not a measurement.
{"film": "Co", "face": "Co(0001)", "precursor": "CoH(PF3)4", "co_reactants": ["O3"], "about": "A calculated cycle of thermal atomic layer deposition (ALD), in growth on one face of the film itself, so it says nothing of nucleation on another material. Its values are calculated, and use a measurement only where they say so. The precursor and the process may never have been tried, and volatility wasn't calculated. * marks an adsorbed species, (g) a gas and (s) a solid. Formulas show which atoms are joined, and no multiple bonds.", "caveat": "In rev-vdW-DF2's tests of this slab with Cl, CO and an adatom, a finer k-mesh than the energies' moved an energy of adsorption by up to 0.02 eV (1.2%), a wider cell (where the site was the same) by 0.01 eV (0.7%), and more held layers by 0.02 eV (0.9%), where the percentages are of those energies' mean size. r²SCAN+rVV10 makes the clean slab a stronger magnet than rev-vdW-DF2 does (1.80 μB an atom against 1.67), and can stand apart on it: counted from CH₄ and H₂, it puts a C atom 0.67 eV higher, against at most 0.13 on the pure metals without spin.", "series": ["Thermal ALD on Co(0001) with O3, in which the metal's precursor changes", "Thermal ALD on Co(0001) from CoH(PF3)4, in which the co-reactant changes", "Thermal ALD from CoH(PF3)4 and O3, in which the film or its face changes"], "conditions": "CoH(PF3)4 at 10 Pa for 2 s, then O3 at 100 Pa for 10 s, each followed by 5 s in vacuum.", "method": {"slab": "The slab was cut from the crystal at rev-vdW-DF2's lattice (a = 2.478, c = 4.003 Å), and is 6.0 Å thick, with its lowest 50% of atoms held. It's a magnet in rev-vdW-DF2, with up to 1.7 μB on an atom, and the learned potentials that proposed its structures take no spin.", "dft": "Plane-wave PAW DFT in our DFT code. Each adsorbed fragment and each step was calculated alone on a slab about 11 to 14 Å wide. Learned potentials proposed poses and paths, and rev-vdW-DF2 gave the structures and the adsorbates' harmonic vibrations. r²SCAN+rVV10, optB88-vdW and RPBE are single points on those. optB88-vdW is close kin to rev-vdW-DF2, so their agreement shows little. RPBE has no dispersion, and can leave a molecule unbound on those structures, which acts as a false barrier to its landing, so its kinetics means little for bulky precursors.", "network": "The steps were listed by rule: the loss of each ligand, the scissions of small fragments, chosen transfers of H and of ligands, and the ways to volatile products. A step outside that list may be faster. A metal complex or silane that any of our cycles doses is taken only in the pose in which it lands, even where a step makes it on the face. Some have a form that is lower by 0.2 to about 2 eV, so such a step can be far too slow.", "rates": "Harmonic transition-state theory, on the adsorbates' own modes less a saddle's lowest, with those under 50 cm⁻¹ raised to that, and ideal gases with their full entropy. There's no tunnelling, and equivalent paths count once. Diffusion and a molecule's landing in its adsorbed state are assumed to have no barrier. An atom joins or leaves a solid, with no barrier, as a bare adatom. On a flat face a lone one usually lies well above the solid, so the last ligand may leave more easily at a real step or island. A metal atom can also do so with one of the face's O, as at a kink, and in a further run with one halogen. Either can give etching, which may or may not be real. Where DFT's layers of a compound film's own elements, or of Al or Zn, gather into islands, atoms also pass straight between those and the solids, which can speed etching as well as growth, though a step's values are a lone adatom's. Other atoms first have to leave theirs.", "simulation": "Our own mean-field rate equations, with 15 sites a nm² and nothing fitted to measurements, ran from the clean face for up to 100 cycles. Residues can go on building up for thousands, so even a growth that isn't marked as still changing may later fall, or stop. By-products never return, one with a metal, Si or B but no C or H leaves no faster than its vapour pressure in that functional allows (where it isn't also a reactant, and the calculated solids and 100 Pa of O2 can make it up; RPBE's is often many powers of ten above the others', and can give false etching), and the face keeps its structure. In a cycle, residues stay on top and block the face, and a solid that their chemical potentials favour is only noted. The precursor was also run by itself, on the steps that all its cycles on this face share, and once more with its metal's carbides, nitrides, oxides and phosphides free to grow and one atomic layer of the film within reach. Any carbon of its own can also become graphite, with no barrier, in a third such run, and in no other. In those three its own O, and its N except on a nitride, are crowded as its other fragments are. No other solid has a surface of its own, so the model can miss the growth of an oxide that ends a real window. The cycles ended sooner only where they repeated exactly, or were very slow to integrate. Any others are marked as still changing if their deposit varied by over 5% plus 0.005 atoms a nm² in the last 30, unless they swing. A swing's mean can depend on the time steps. Bare foreign adatoms that are under 1e-20 a site name no solid, unless the face also holds islands of them, or bare carbon chains.", "crowding": "A fragment's binding weakens as in DFT's layers of it, or of one with the same two or more atoms other than H, and steeply beyond the densest, which a small cell can make too sharp for a large ligand. Any other, and NH3, is raised by the layer's spreading pressure times its van der Waals footprint, and if it's volatile by at most its binding. Any attraction in DFT's layers is left out, unless single atoms gather into islands. A gas with a calculated vapour pressure counts as volatile above 1e-4 Pa, a sharp switch that can itself start or stop the growth. Only this cycle's own layers lend their curves, so another cycle on this face may crowd the same fragment differently. A molecule that may lie on top of the layer takes almost no room, so one that evaporates slowly can pile up past a layer. A metal complex's saddle is raised as its reactants are, and any other by the mean of its two sides. There are no hydrogen bonds between unlike species, so NH3 and H2O are hindered too much. In 5678 of our rev-vdW-DF2 calculations of a fragment or a saddle in a layer of another, made after this rule was chosen, the mean rise was 0.52 eV, and 0.80 eV by this rule, whose mean error was 0.50 eV (77% of the rises' mean size). 40% of those layers were of O, CO, Cl or F, and 75% on pure metals. A full layer can jam, since a step's products need their whole size in it, which can give a false lack of growth. Growth can be very sensitive to those sizes: making one residue 7% smaller cut one cycle's a hundredfold, and giving fragments that differ only in H their own sizes, in place of one, moved some onsets by over 200 K, in several functionals alike. The model also assumes that H crowds only H, that bare metal atoms crowd only each other, that a co-reactant's own O, N, halogen, Si, B, Al or Zn species crowd only each other (but for O beside a halide or oxide precursor), and that all the rest crowd each other. In DFT's layers those groups do crowd each other. The assumption stands in for a real layer's defects and for reactions on top of it, so the groups' amounts can add up to more than a real face holds. One further run has a single group."}, "checks_against_measurements": ["This model missed our pass mark against published processes (70% of each outcome right, and temperatures within 50 K, better than guessing their median and 75% in order). So did an earlier version, whose cases guided its changes. It ran at its own doses, on flat faces, and is fitted to no case, but wasn't built blind to any. Growth counted, self-limited or not, at any temperature that the paper tried, unless one foreign solid stayed favoured. The figures are rev-vdW-DF2's. Its new cases are too few for a pass. Of 6 processes that grew the metal, it grew it in 3, but all of those are just old cases with one more dose. In 6 that grew an oxide or a nitride, it grew no metal, but nothing else either. For 7 precursors, its temperatures of decomposition were a mean 219 K from the published ones (42% of the absolute temperature; +162 K with its sign), or 120 K (23%; +40 K) if their carbon can become graphite, against 85 K for guessing their median. Many of the published ones are only upper bounds, and one is disputed. On the old cases, which are no test of the changes, it grew the metal in 19 of the 24 that did (RPBE in 4, and rev-vdW-DF2 in 2 if every adsorbate crowds every other), and wrongly in 3 of the 11 that didn't. It was off by 78 K (16%; +58 K) in 18 lowest reported temperatures of growth, against 47 K for guessing, and by 267 K (50%; +255 K) in 8 of decomposition, or 126 K (24%; +37 K) with graphite, against 86 K. Temperatures outside 50 to 650 °C count as those ends, and without graphite 9 of the 15 precursors didn't decompose below 650 °C. Most of the processes that grew the metal burn the ligands of Ru, Rh or Ir, and none confirms the model's growth from a chloride, or of a silicide or an aluminide.", "The model also missed our pass mark on published processes for Co, Cu, Ni, Pt, W and four nitrides, with no silicide or aluminide among them. They were listed beforehand, but the model was then changed after runs on closely related cycles, and a few weren't calculated. In rev-vdW-DF2 it grew the metal in 13 of 15 that did (7 if every adsorbate crowds every other, and 4 in RPBE), though two of those were only a Cu precursor's own decomposition. The count stayed at 13 until more of nitrogen's steps were added, which made it 14, but that came after these results had been seen, so the gain is no test. It grew the metal in just 2 of 12 more that had been set aside as poorer tests. It grew a conducting nitride in 2 of 10 that did, and only from 450 °C. Of 28 that gave an oxide, another nitride or nothing, it wrongly grew the conductor in 11 (4 with that crowding), and nothing in 14. With O₂ or O₃ as the only co-reactant, all 12 processes of Co, Cu, Ni and W really gave oxides, but it gave the metal in 7. It was off by a mean 122 K (23% of the absolute temperature; +89 K with its sign) in 11 lowest reported temperatures of growth, most of all on the nitrides, against 79 K for guessing their median. In 11 temperatures of decomposition, many only bounds and none on Cu or Ni, it was off by 264 K (51%; +264 K), or 135 K (26%; +84 K) with graphite, against 66 K. Those figures count as 650 °C the 2 that didn't grow below that, and the 7 that didn't decompose (1 with graphite).", "Against the tabulated enthalpies of 26 whole reactions of 12 precursors (halides, carbonyls and RuO₄), for each molecule of precursor, the mean absolute error was 1.57 eV (47% of the mean size) in rev-vdW-DF2, 1.59 (47%) in r²SCAN+rVV10, 1.94 (57%) in optB88-vdW and 1.76 (52%) in RPBE. Every one was too far uphill in every method, so the methods' spread doesn't show this error. VASP repeated three of them in all but RPBE, and was a further 0.05 to 0.36 eV uphill (2% to 13% of the error). In rev-vdW-DF2, 93 differences between them of over 0.3 eV (5.1 on average) were 15% off, and 95% had the right sign. So rev-vdW-DF2 missed our pass mark (0.5 eV and 15%). For 3 that burn two precursors' ligands, the mean absolute error was 5.53 eV (8.9% of the mean size) in rev-vdW-DF2, 4.46 (7.1%) in r²SCAN+rVV10, 5.67 (9.1%) in optB88-vdW and 4.88 (7.8%) in RPBE. So rev-vdW-DF2 missed our pass mark (the same).", "Against 15 barriers of small molecules on Ru, Rh, Ir and NiAl, derived from measurements (three are those of functionals that match molecular beams, one of them RPBE), the mean absolute error was 0.41 eV (46% of the mean size) in rev-vdW-DF2, 0.50 (55%) in r²SCAN+rVV10, 0.35 (39%) in optB88-vdW and 0.16 (18%) in RPBE. On average rev-vdW-DF2 put the 7 from the gas 0.56 eV (77%) too low, the 5 splittings on the surface 0.29 eV (31%) too low and the 3 recombinations 0.28 eV (22%) too high. In rev-vdW-DF2, 29 differences between them of over 0.2 eV (0.87 on average) were 58% off, and 86% had the right sign. So rev-vdW-DF2 missed our pass mark (0.2 eV and 25%, with differences under 50% off and 85% right in sign). RPBE met it. Trends between faces are barely tested. No measured case had a halogen, a precursor or a large ligand, or was on Mo or a silicide.", "Against 9 binding energies of H, O and small molecules on Ru, Rh and Ir, derived from measurements, the mean absolute error was 0.33 eV (29% of the mean size) in rev-vdW-DF2, 0.49 (43%) in r²SCAN+rVV10, 0.33 (29%) in optB88-vdW and 0.29 (25%) in RPBE. In rev-vdW-DF2, all of them were too strong. RPBE's error is mostly that of NH₃ and two alkanes, which it binds too weakly or not at all. In rev-vdW-DF2, 7 differences between them of over 0.2 eV (0.61 on average) were 25% off, and 100% had the right sign. So rev-vdW-DF2 missed our pass mark (0.2 eV and 25%, with differences under 50% off and 85% right in sign). Trends between faces are barely tested. No measured case had a halogen, a precursor or a large ligand, or was on Mo or a compound."], "this_network": {"fragments": 32, "steps": {"with a saddle": 31, "with no saddle on their lowest proposed path": 3, "with an estimated top": 2, "dropped, since a fragment of theirs falls apart by itself": 3}, "layers": 6}, "how_steps_are_given": "Each functional's list is the reaction energy and the barrier (electronic, in eV), and log10 of the rate constant per second at 200, 300 and 400 °C. All are for the bare face, and count from reactants that lie apart, so crowding changes them. A rate is the constant times each reactant's coverage, and a landing's is for one site at its dose's pressure. The bonds and the prefactor are rev-vdW-DF2's, and the prefactor goes with the electronic barrier at 300 °C. The lists of fastest steps rank only scissions, chosen transfers and desorption, and not additions or most other reverse steps, which may be faster.", "cycle": {"simulation": "rev-vdW-DF2's at 125 °C", "outcome": "unlimited growth, with solid Co3O4 favoured", "its last cycle's balance for each Co atom, to two figures, without traces but with side reactions, which an endless supply of gas can make huge": "CoH(PF3)4(g) + 6.3e+07 O3(g) → Co(s) + 4 POF3(g) + 0.42 H2(g) + 9.5e+07 O2(g) + 0.055 H2O(g) + 0.052 HF(g)", "route": "One closed route along that cycle's net flows, for one unit of Co. Others run beside it, so its net reaction needn't be the balance.", "net": {"reaction": "CoH(PF3)4(g) + 4/3 O3(g) → Co(s) + 4 POF3(g) + 1/2 H2(g)", "electronic energy, and free energy at 200, 300 and 400 °C with each gas at 1 bar, in eV": {"rev-vdW-DF2": [-10.74, -12.07, -12.35, -12.6], "r²SCAN+rVV10": [-12.07, -13.41, -13.68, -13.94], "optB88-vdW": [-10.83, -12.17, -12.44, -12.7], "RPBE": [-10.83, -12.17, -12.44, -12.7]}, "agreement": "The functionals agree on the sign at 300 °C, where they differ by up to 1.33 eV, or 10% of its mean size.", "by_other_methods": {"about": "Enthalpy at 298 K, partly from measurement. The gases and the solid's free atoms are in each method, in Gaussians, with rev-vdW-DF2's vibrations. The atoms condense by their elements' measured enthalpies of sublimation (CRC Handbook, 2000), and a compound forms from its elements in rev-vdW-DF2. It has no spin–orbit coupling, whose lowering of a heavy atom would put deposition further downhill. No rate or simulation uses it. Against the tabulated enthalpies of 12 reductions of gaseous halides and oxides by H₂, the mean absolute error was 0.46 eV (20% of the mean size) in ωB97M-V, 0.55 (23%) in ωB97M(2) and 0.35 (15%) in CCSD(T). So ωB97M-V missed our pass mark (0.5 eV and 15%). On the 26 reactions by which the slabs' methods were checked, the mean absolute error was 0.72 eV (21% of the mean size) in ωB97M-V, 0.85 (25%) in ωB97M(2) and 0.32 (9.4%) in CCSD(T). On the 3 that burn ligands, the mean absolute error was 1.68 eV (2.7% of the mean size) in ωB97M-V, 1.68 (2.7%) in ωB97M(2) and 0.32 (2.1%) in CCSD(T) (on the 1 that gave a value). No scored case had Rh or Ir. The double hybrid ωB97M(2) can break down on Ni and Co complexes: it gives 4.0 eV for Ni(CO)4 → Ni + 4 CO, over twice CCSD(T)'s 1.9. No scored case had Co.", "enthalpy_at_25_°C_eV": {"ωB97M-V": -13.28, "ωB97M(2)": -10.23}}}, "doses": [{"dose": "CoH(PF3)4", "sum": "CoH(PF3)4(g) + 4 O* → Co(s) + 4 POF3(g) + 1/2 H2(g)", "steps": [{"step": "CoH(PF3)4(g) → CoH(PF3)4*", "rev-vdW-DF2": [-0.56, 0.0, 3.6, 3.5, 3.0], "r²SCAN+rVV10": [-0.76, 0.0, 3.6, 3.6, 3.5], "optB88-vdW": [-0.78, 0.0, 3.6, 3.6, 3.5], "RPBE": [0.36, 0.36, -5.4, -4.5, -3.8]}, {"step": "CoH(PF3)4* → Co(PF3)4* + H*, with no saddle by assumption", "note": "Many starts of CoH(PF3)4* fell apart as they relaxed on the learned potential PET-MAD, so the simulation lets it split and rejoin with no saddle, beside any path that has one. DFT didn't test that.", "reaction_energy_eV": {"rev-vdW-DF2": -0.72, "r²SCAN+rVV10": -1.08, "optB88-vdW": -0.59, "RPBE": 0.84}}, {"step": "Co(PF3)4* → Co(PF3)3* + PF3*", "rev-vdW-DF2": [-1.74, 0.55, 7.6, 8.5, 9.2], "r²SCAN+rVV10": [-1.83, 0.74, 5.5, 6.9, 7.8], "optB88-vdW": [-1.69, 0.6, 7.0, 8.1, 8.9], "RPBE": [-1.85, 0.78, 5.1, 6.5, 7.5], "bonds_at_the_saddle": "Co–P 2.83 Å", "log10_prefactor": 13.3}, {"step": "Co(PF3)3* → Co(PF3)2* + PF3*", "rev-vdW-DF2": [-0.19, 0.36, 8.6, 9.3, 9.7], "r²SCAN+rVV10": [-0.03, 0.42, 7.9, 8.7, 9.3], "optB88-vdW": [-0.18, 0.38, 8.4, 9.1, 9.6], "RPBE": [-0.28, 0.47, 7.5, 8.3, 8.9], "bonds_at_the_saddle": "Co–F 2.64 Å", "log10_prefactor": 12.5}, {"step": "Co(PF3)2* → Co(PF3)* + PF3*", "note": "In DFT further bonds parted beyond its top.", "rev-vdW-DF2": [-0.12, 0.19, 10.9, 11.2, 11.4], "r²SCAN+rVV10": [-0.13, 0.14, 11.4, 11.6, 11.8], "optB88-vdW": [-0.1, 0.22, 10.6, 10.9, 11.2], "RPBE": [-0.32, 0.16, 11.1, 11.4, 11.6], "bonds_at_the_saddle": "Co–P 2.86 Å", "log10_prefactor": 12.8}, {"step": "Co(PF3)* → Co* + PF3*", "note": "Its lowest proposed path had no saddle. Any further barrier is the height of a pose on that path over the lowest one.", "rev-vdW-DF2": [-0.09, 0.0, 12.6, 12.5, 12.5], "r²SCAN+rVV10": [-0.09, 0.0, 12.4, 12.4, 12.3], "optB88-vdW": [-0.09, 0.0, 12.7, 12.6, 12.5], "RPBE": [-0.2, 0.0, 13.0, 12.9, 12.8], "log10_prefactor": 12.5}, {"step": "PF3* + O* → POF3*", "times": "4", "note": "Its lowest proposed path had no saddle. Any further barrier is the height of a pose on that path over the lowest one.", "rev-vdW-DF2": [1.16, 1.16, 1.2, 3.5, 5.2], "r²SCAN+rVV10": [0.98, 0.98, 3.1, 5.0, 6.5], "optB88-vdW": [1.11, 1.11, 1.7, 4.0, 5.5], "RPBE": [0.74, 0.96, 2.6, 4.4, 5.6], "log10_prefactor": 13.7}, {"step": "POF3* → POF3(g)", "times": "4", "rev-vdW-DF2": [0.33, 0.33, 12.6, 13.0, 13.1], "r²SCAN+rVV10": [0.49, 0.49, 10.9, 11.6, 12.1], "optB88-vdW": [0.4, 0.4, 11.8, 12.4, 12.7], "RPBE": [-0.21, 0.0, 13.0, 13.1, 13.1], "log10_prefactor": 15.9}, {"step": "2 H* → H2*, with no saddle by assumption", "times": "1/2", "note": "Many starts of H2* fell apart as they relaxed on the learned potential PET-MAD, so the simulation lets it split and rejoin with no saddle, beside any path that has one. DFT didn't test that.", "reaction_energy_eV": {"rev-vdW-DF2": 0.81, "r²SCAN+rVV10": 0.94, "optB88-vdW": 0.78, "RPBE": 0.78}}, {"step": "H2* → H2(g)", "times": "1/2", "rev-vdW-DF2": [0.29, 0.29, 11.6, 12.0, 12.3], "r²SCAN+rVV10": [0.34, 0.34, 11.0, 11.6, 11.9], "optB88-vdW": [0.22, 0.22, 12.4, 12.7, 12.9], "RPBE": [0.02, 0.02, 13.0, 13.1, 13.1], "log10_prefactor": 14.6}, {"step": "Co* → Co(s)", "reaction_energy_eV": {"rev-vdW-DF2": -1.03, "r²SCAN+rVV10": -0.95, "optB88-vdW": -0.98, "RPBE": -0.94}}]}, {"dose": "O3", "sum": "4/3 O3(g) → 4 O*", "steps": [{"step": "O3(g) → 3 O*", "times": "4/3", "note": "No minimum was found for O3*, whose pieces stand for it.", "rev-vdW-DF2": [-9.59, 0.0, 5.1, 5.0, 5.0], "r²SCAN+rVV10": [-10.3, 0.0, 5.1, 5.0, 5.0], "optB88-vdW": [-9.73, 0.0, 5.1, 5.0, 5.0], "RPBE": [-8.24, 0.0, 5.1, 5.0, 5.0]}]}]}, "competing_reactions": {"fastest_steps_of_each_reactant_and_ligand": {"CoH(PF3)4*": [{"step": "CoH(PF3)4* → Co(PF3)4* + H*, with no saddle by assumption", "values": "as above"}, {"step": "CoH(PF3)4* → CoH(PF3)4(g)", "rev-vdW-DF2": [0.56, 0.56, 12.2, 13.1, 13.1], "r²SCAN+rVV10": [0.76, 0.76, 10.1, 11.3, 12.1], "optB88-vdW": [0.78, 0.78, 9.9, 11.1, 12.0], "RPBE": [-0.36, 0.0, 13.0, 13.1, 13.1], "log10_prefactor": 18.0}, {"step": "CoH(PF3)4* → Co(PF3)4* + H*", "rev-vdW-DF2": [-0.72, 0.32, 10.6, 11.0, 11.3], "r²SCAN+rVV10": [-1.08, 0.26, 11.2, 11.5, 11.8], "optB88-vdW": [-0.59, 0.31, 10.7, 11.1, 11.4], "RPBE": [0.84, 0.99, 3.1, 4.6, 5.7], "bonds_at_the_saddle": "Co–H 1.84 Å", "log10_prefactor": 13.8}], "PF3*": [{"step": "PF3* → PF2* + F*", "rev-vdW-DF2": [0.04, 1.02, 2.2, 4.1, 5.4], "r²SCAN+rVV10": [-0.1, 1.09, 1.4, 3.4, 4.8], "optB88-vdW": [0.06, 1.04, 2.0, 3.9, 5.2], "RPBE": [0.24, 1.2, 0.3, 2.5, 4.0], "bonds_at_the_saddle": "P–F 2.15 Å", "log10_prefactor": 13.0}, {"step": "PF3* → PF3(g)", "rev-vdW-DF2": [1.5, 1.5, 1.5, 4.0, 5.8], "r²SCAN+rVV10": [1.77, 1.77, -1.5, 1.6, 3.8], "optB88-vdW": [1.48, 1.48, 1.6, 4.1, 5.9], "RPBE": [0.85, 0.85, 8.3, 9.7, 10.6], "log10_prefactor": 17.2}]}, "the_precursor_alone": {"about": "One dose and purge of the precursor on the clean face at 400 °C, in rev-vdW-DF2's simulation.", "gases_given_off_less_taken_up_per_nm2": {"PF3(g)": 380, "CoH(PF3)4(g)": -96, "H2(g)": 43, "HF(g)": 9.2}, "left_on_each_nm2": {"P*": 3.2, "F*": 0.34}, "one_of_its_routes": "CoH(PF3)4(g) → Co(s) + 4 PF3(g) + 1/2 H2(g)", "steps": [{"step": "CoH(PF3)4(g) → CoH(PF3)4*", "values": "as above"}, {"step": "CoH(PF3)4* → Co(PF3)4* + H*, with no saddle by assumption", "values": "as above"}, {"step": "Co(PF3)4* → Co(PF3)3* + PF3*", "values": "as above"}, {"step": "Co(PF3)3* → Co(PF3)2* + PF3*", "values": "as above"}, {"step": "Co(PF3)2* → Co(PF3)* + PF3*", "values": "as above"}, {"step": "Co(PF3)* → Co* + PF3*", "values": "as above"}, {"step": "PF3* → PF3(g)", "times": "4", "values": "as above"}, {"step": "2 H* → H2*, with no saddle by assumption", "times": "1/2", "values": "as above"}, {"step": "H2* → H2(g)", "times": "1/2", "values": "as above"}, {"step": "Co* → Co(s)", "values": "as above"}]}, "by_thermodynamics": {"about": "Each reactant's most favourable overall reaction by itself or with the film, whatever its rate, among the calculated solids and this network's gases, by rev-vdW-DF2's free energy at 300 °C.", "CoH(PF3)4": {"reaction": "CoH(PF3)4(g) → 1/3 Co2P(s) + 1/3 Co(s) + 11/3 PF3(g) + HF(g)", "electronic energy, and free energy at 200, 300 and 400 °C with each gas at 1 bar, in eV": {"rev-vdW-DF2": [1.97, -1.01, -1.58, -2.14], "r²SCAN+rVV10": [2.84, -0.13, -0.7, -1.27], "optB88-vdW": [2.02, -0.96, -1.53, -2.09], "RPBE": [1.36, -1.61, -2.18, -2.75]}, "agreement": "The functionals agree on the sign at 300 °C, where they differ by up to 1.48 eV, or 99% of its mean size."}, "O3": {"reaction": "9/4 Co(s) + O3(g) → 3/4 Co3O4(s)", "electronic energy, and free energy at 200, 300 and 400 °C with each gas at 1 bar, in eV": {"rev-vdW-DF2": [-7.45, -6.3, -6.08, -5.86], "r²SCAN+rVV10": [-9.33, -8.19, -7.96, -7.74], "optB88-vdW": [-8.06, -6.91, -6.69, -6.47], "RPBE": [-6.02, -4.87, -4.65, -4.43]}, "agreement": "The functionals agree on the sign at 300 °C, where they differ by up to 3.31 eV, or 52% of its mean size."}}, "decomposition_in_the_gas": {"method": "Single points in Gaussian bases in our DFT code, on PBE0-D3(BJ) structures, for the single steps that a search with the learned potential OrbMol-v2 found likeliest. Saddles have transition-state theory's rates, and bonds that break without one a ceiling, from rejoining at every collision. The rates are for 10 Pa of the vapour in 100 Pa of N2, and are forward ones alone, so less is lost where the products rejoin. Surfaces, chains and routes of several steps aren't counted, and can be far faster. Against 5 measured rates of silanes' and aluminium alkyls' eliminations at high pressure, the rates were off by a mean factor of 18.1 in ωB97M-V, 19.8 in PBE0-D3(BJ) and 86.0 in r²SCAN-D4. As free-energy barriers, in ωB97M-V, 8 differences between them of over 0.2 eV (0.68 on average) were 29% off, and 100% had the right sign. So ωB97M-V missed our pass mark (tenfold, with differences under 50% off and 85% right in sign). No transition metal's rate was checked, nor the slowing at low pressure. These rates aren't in the simulation.", "CoH(PF3)4": {"fastest_at_400_°C": "CoH(PF3)4 → CoH(PF3)3 + PF3", "log10 of a ceiling on the calculated channels' forward rate per second at 200, 300 and 400 °C": {"ωB97M-V": [-0.3, 3.3, 5.7], "PBE0-D3(BJ)": [-1.5, 2.3, 5.0], "r²SCAN-D4": [-3.6, 0.6, 3.5], "ωB97M(2)": [-6.0, -1.4, 1.8], "CCSD(T)": [-2.4, 1.6, 4.3]}}, "O3": {"fastest_at_400_°C": "O3 → O2 + O", "log10 of a ceiling on the calculated channels' forward rate per second at 200, 300 and 400 °C": {"ωB97M-V": [0.5, 1.8, 2.7], "PBE0-D3(BJ)": [0.5, 1.8, 2.7], "r²SCAN-D4": [-1.4, 0.2, 1.4], "ωB97M(2)": [0.3, 1.6, 2.5], "CCSD(T)": [-1.6, 0.1, 1.3]}}}}, "simulated_growth": {"about": "Simulated every 25 °C. Growth is the metal's atoms a nm² in the last cycle, and counts from 0.15. It's unlimited, as in chemical vapour deposition, if it's over 30 or if a dose of the precursor by itself still deposits over a quarter as much after 200 to 1,900 s of it, on the shared steps, which lack any traps or routes that this cycle's add. That deposit may then still be changing, by tenfold or more. What one reactant deposits otherwise is named at about that share, and etching is a net loss of the metal. Such rates assume an endless supply of gas. Self-limited growth needn't be saturated, since the cycle may clear the residues that stop a reactant by itself. A window is where growth is self-limited, the metal's share of the deposit is within 9 at.% of the film's, the precursor doesn't go on depositing with its residues, and no foreign solid is named. One is named only if it's favoured at the end of every dose (in unlimited growth, of the precursor's), among the elements and the incomplete set of compounds, nearly all binary, that were calculated. The face also has to hold over one atom a nm² of each of its foreign elements, even if only in whole ligands, so a solid may be favoured within a window too. Of several, the one that gains most for each of its atoms is named, though another may be more stable. All four functionals put every checked deposition from a halide, a carbonyl or RuO4 too far uphill, by about half of its enthalpy's mean size, so a lack of growth, or etching, may be false even where they agree.", "doubt": "With O2 or O3 alone, all 12 checked published processes of Co, Cu, Ni and W gave oxides, which can't grow in these cycles, so the growth of metallic Co is probably false. With no Hubbard U, rev-vdW-DF2 forms CoO from its elements with a static energy of -1.58 eV, 32% less in size than r²SCAN+rVV10's -2.33, so it may miss an oxide. CoO leaves as fast as its vapour pressure in the model allows at 650 °C in RPBE. That rate is an upper bound, and the pressure can be several powers of ten off, so any etching, onset or end of growth there is unsure.", "rev-vdW-DF2": {"outcomes": {"50 to 100 °C": "no growth of Co, with solid Co3O4 favoured", "125 to 200 °C": "unlimited growth, with solid Co3O4 favoured", "225 to 650 °C": "no growth of Co, with solid Co3O4 favoured; the precursor by itself deposits more if its residues can form Co2P"}, "°C": [100, 150, 200, 250, 300, 350, 400], "Co in a cycle": [0.099, 0.69, 0.38, 0, 0, 0, 0], "Co from the precursor alone": [1.2, 4.2, 3.6, 1.1, 1.2, 1.3, 1.4], "the same if its residues can form solids": [0.036, 0.59, 2.0, 5.6, 18, 44, 94], "still_changing_in_the_last_cycle": "150 to 225 °C", "earlier_cycles_that_did_grow_where_the_last_doesn't,_if_ten_or_more": {"225 °C": 65, "250 °C": 33, "275 °C": 21, "300 °C": 14, "325 °C": 10}, "at_100_°C_where_the_cycles_give_no_growth": {"left_on_each_nm2": {"O*": 19, "PF2O*": 3.2, "F*": 2.9}, "most_limiting_step": "POF3* → POF3(g), in the dose and purge of CoH(PF3)4. Its barrier on the bare face is 0.33 eV. Made ten times faster both ways, it raises the growth a few cycles later from 0.099 to 0.43, the most of 13 tried that pile up no residue. Over the last 20 of 200 more cycles the mean growth is 0.41 with that haste, and 0.092 without."}}, "r²SCAN+rVV10": {"outcomes": {"50 to 175 °C": "no growth of Co, with solid Co3O4 favoured", "200 to 300 °C": "self-limited growth, with solid Co3O4 favoured", "325 to 400 °C": "unlimited growth, with solid Co3O4 favoured", "425 to 500 °C": "no growth of Co, with solid Co3O4 favoured", "525 to 650 °C": "no growth of Co, with solid Co3O4 favoured; the precursor by itself deposits more if its residues can form Co2P"}, "°C": [100, 150, 200, 250, 300, 350, 400], "Co in a cycle": [0, 0.024, 0.38, 1.1, 1.8, 2.0, 0.22], "Co from the precursor alone": [0.026, 0.028, 0.036, 0.059, 0.29, 1.1, 2.1], "the same if its residues can form solids": [0.021, 0.028, 0.047, 0.07, 0.11, 0.21, 0.94], "still_changing_in_the_last_cycle": "375 to 450 °C", "at_175_°C_where_the_cycles_give_no_growth": {"left_on_each_nm2": {"O*": 19, "F*": 4.3, "PF2O*": 2.2, "PO*": 0.69}, "most_limiting_step": "POF3* → POF3(g), in the dose and purge of CoH(PF3)4. Its barrier on the bare face is 0.49 eV. Made ten times faster both ways, it raises the growth a few cycles later from 0.12 to 0.4, the most of 15 tried that pile up no residue. Over the last 20 of 200 more cycles the mean growth is 0.4 with that haste, and 0.12 without."}}, "optB88-vdW": {"outcomes": {"50 to 75 °C": "no growth of Co, with solid Co3O4 favoured", "100 to 150 °C": "unlimited growth, with solid Co3O4 favoured", "175 to 200 °C": "unlimited growth, with solid Co2P favoured", "225 to 250 °C": "unlimited growth, with solid Co2P favoured; the precursor by itself deposits more if its residues can form Co2P", "275 to 650 °C": "no growth of Co, with solid Co3O4 favoured; the precursor by itself deposits more if its residues can form Co2P"}, "°C": [100, 150, 200, 250, 300, 350, 400], "Co in a cycle": [0.18, 2.5, 52, 7.5, 0, 0, 0], "Co from the precursor alone": [2.9, 24, 68, 4.2, 3.0, 2.8, 1.5], "the same if its residues can form solids": [0.16, 3.8, 20, 72, 210, 530, 930], "still_changing_in_the_last_cycle": "175 to 275 °C", "earlier_cycles_that_did_grow_where_the_last_doesn't,_if_ten_or_more": {"275 °C": 82, "300 °C": 47, "325 °C": 29, "350 °C": 21, "375 °C": 15, "400 °C": 12}, "at_75_°C_where_the_cycles_give_no_growth": {"left_on_each_nm2": {"O*": 19, "PF2O*": 3.1, "F*": 3.1}, "most_limiting_step": "POF3* → POF3(g), in the dose and purge of CoH(PF3)4. Its barrier on the bare face is 0.40 eV. Made ten times faster both ways, it raises the growth a few cycles later from 0.054 to 0.27, the most of 11 tried that pile up no residue. Over the last 20 of 200 more cycles the mean growth is 0.27 with that haste, and 0.054 without."}}, "RPBE": {"outcomes": {"50 to 525 °C": "no growth of Co, with solid Co3O4 favoured", "550 to 650 °C": "no growth of Co"}, "°C": [100, 150, 200, 250, 300, 350, 400], "Co in a cycle": [0, 0, 0, 0, 0, 0, 0], "Co from the precursor alone": [0, 0, 0, 0, 0, 0, 0], "at_400_°C_where_the_cycles_give_no_growth": {"left_on_each_nm2": {"O*": 9.9}}}, "rev-vdW-DF2, if every adsorbate crowds every other": {"50 to 225 °C": "no growth of Co, with solid Co3O4 favoured", "250 to 650 °C": "no growth of Co, with solid Co3O4 favoured; the precursor by itself deposits more if its residues can form Co2P"}}, "one_simulated_cycle": {"about": "Cycle 100 of rev-vdW-DF2's simulation at 125 °C, on each nm². Only the largest amounts are given.", "doses": [{"dose": "CoH(PF3)4", "gases_given_off_less_taken_up": {"POF3(g)": 1.1, "CoH(PF3)4(g)": -0.3, "H2(g)": 0.12, "O2(g)": 0.031, "H2O(g)": 0.015, "HF(g)": 0.013}, "left_after_its_purge": {"O*": 17, "PF2O*": 3.6, "F*": 2.3, "PO*": 0.13}}, {"dose": "O3", "gases_given_off_less_taken_up": {"O2(g)": 29000000, "O3(g)": -19000000, "POF3(g)": 0.11, "H2(g)": 0.0053}, "left_after_its_purge": {"O*": 19, "PF2O*": 3.3, "F*": 2.5, "PO*": 0.3}}], "atoms_still_piling_up_in_each_cycle": {"O": 0.0063, "P": 0.0063}}, "simulated_window_up_to_400_°C": {"rev-vdW-DF2": "none", "r²SCAN+rVV10": "none", "optB88-vdW": "none", "RPBE": "none", "agreement": "No functional has one.", "rev-vdW-DF2, if every adsorbate crowds every other": "none", "self-limited growth, without the window's other conditions": {"rev-vdW-DF2": "none", "r²SCAN+rVV10": "200 to 300 °C", "optB88-vdW": "none", "RPBE": "none"}}}